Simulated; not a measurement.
{"formula": "FeNi2Pt3", "space_group": "Cmmm", "property": "plasma frequency and Fermi velocity", "method": {"name": "r²SCAN", "program": "The DFT code and BoltzTraP2 26.3.1", "known_error": "In our tests on 28 metals, its plasma frequencies missed the measured ones by 13% in the median and were mostly too high, most of all in the magnets Fe and FeSn, at 1.7 and 2.6 times the measured."}, "notes": ["BoltzTraP2 interpolated the bands from 1463 irreducible k-points. The sums over the Fermi surface are at 300 K, without spin–orbit coupling. The plasma frequency is Drude's, unscreened. All electrons are taken to have one mean free path λ, which isn't calculated. Correlations that make electrons heavier are left out.", "These are the figures of the magnetic order that is given, and can change much with that order.", "The remaining notes are on the crystal's structure and ground state.", "r²SCAN puts the magnetic metals Cr, Fe and Co too low in energy beside many of their compounds, so one that has been made can seem unstable, most of all where that element is among its competing phases.", "r²SCAN can give a metal moments that are too large, or that the real one lacks, and can choose the wrong order."], "structure": {"cell": {"a": 3.851, "b": 11.576, "c": 7.21}, "sites": [["Fe", "4i", 0, 0.3414, 0], ["Ni", "2a", 0, 0, 0], ["Ni", "2d", 0, 0, 0.5], ["Ni", "4j", 0, 0.3279, 0.5], ["Pt", "4l", 0, 0.5, 0.2564], ["Pt", "8n", 0, 0.1669, 0.246]], "relaxed_in": "r²SCAN", "starting_structure": "a calculated one from the Alexandria database"}, "values": {"plasma_frequency_eV": 5.68, "rms_fermi_velocity_1e5_m_per_s": 4.8, "resistivity_times_mean_free_path_1e-16_ohm_m2": 9.82, "lowest_plasma_frequency_eV": 5.22, "highest_plasma_frequency_eV": 5.97, "resistivity_times_mean_free_path_along_best_axis_1e-16_ohm_m2": 8.68, "resistivity_times_mean_free_path_along_worst_axis_1e-16_ohm_m2": 13.0, "spin_polarisation_of_current_percent": 58}, "ground_state": {"method": "r²SCAN", "program": "dft", "energy_above_hull_meV_per_atom": 22, "magnetic_order": "ferromagnetic"}, "notes_on_the_results": {"notes": ["The plasma frequency is 5.97 eV along b, 5.83 along a and 5.22 along c, with a root mean square of 5.68.", "The resistivity times λ is 8.68 × 10⁻¹⁶ Ω m² along a, 8.83 along b and 13.0 along c, with a harmonic mean of 9.82.", "The mean plasma frequency is 5.06 eV for the majority spin and 2.59 eV for the minority spin, which add in squares. In these sums the two spins have 0.15 and 0.57 states per eV and atom, with root-mean-square velocities of 9.26 and 2.47 × 10⁵ m/s. With one relaxation time, the current's spin polarisation is 58%, in favour of the majority spin."]}, "run_times": {"this_property": ["r²SCAN single point with band energies, 12 runs (12 atoms, 540 k-points, spin-polarised): from 20 s (bands at 88 k-points) to 59 s (bands at 320 k-points) on 16 vCPUs (AMD EPYC), summing to 7.3 min.", "BoltzTraP2, band interpolation and Boltzmann transport, 4 runs (12 atoms): from 25 s (20 bands, 88 irreducible k-points) to 44 s (20 bands, 1,463 irreducible k-points) on 4 vCPUs (AMD EPYC), summing to 2.3 min.", "Together these used 2.1 vCPU-hours."]}}